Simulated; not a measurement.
{"formula": "Ba3Ca5", "space_group": "R-3m", "property": "magnetic ground state among collinear orders", "method": {"name": "r²SCAN", "program": "our DFT code", "known_error": "On metals with no moment on V to Ni or in an f shell in our tests, it told rightly whether a magnet has a net moment or is an antiferromagnet in 4 of 7, gave moments to 7 of 18 that have no magnetic order, and made weak magnets' moments several times too large. Its competing phases and elements may have used any of our builds. Put on one zero, their energies agreed within 0.13 meV per atom in nine of ten, but about one magnetic run in fifty ended in another state."}, "notes": ["The moments are spins alone, and a site's is that within a sphere whose radius is about 0.4 of its atom's shortest bond.", "A label such as Ba1 counts that element's sites, in the structure's order."], "caution": "Some of these results are doubtful; see the notes after them.", "structure": {"cell": {"a": 4.149, "c": 81.591}, "sites": [["Ba", "3a", 0, 0, 0], ["Ba", "6c", 0, 0, 0.3805], ["Ca", "3b", 0, 0, 0.5], ["Ca", "6c", 0, 0, 0.1279], ["Ca", "6c", 0, 0, 0.2442]], "relaxed_in": "r²SCAN", "starting_structure": "a calculated one from the Alexandria database"}, "values": {"magnetic_order": "antiferromagnetic", "kind_of_order_is_decided_in_this_method": true, "net_moment_μB_per_formula_unit": 0.0}, "ground_state": {"method": "r²SCAN", "program": "our DFT code", "energy_above_hull_meV_per_atom": 36}, "repeats": [{"of": "relaxation and ground state", "report": ["VASP relaxed Ba₃Ca₅ again in r²SCAN, from our DFT code's structure but with its own starting spins, with VASP's own PAW files and energies of the elements. Our DFT code's values are in brackets.", "It has space group R-3m, with a = 4.154 Å (4.149 Å), c = 81.503 Å (81.591 Å), and no atom shifted by more than 0.010 Å within the cell.", "Formation energy: 0.038 eV per atom (0.036).", "Volume: 50.75 Å³ per atom (50.68).", "Gap: 0.00 eV (0.00).", "Net moment: 0.00 μB per formula unit (0.00).", "Largest site moment: 0.17 μB (0.17).", "Magnetism: undecided, since the lowest states are too close to rank with confidence. The results here are for one of them, which is antiferromagnetic, with no net moment. The moments within atomic spheres, whose radii are about 0.4 of each atom's shortest bond and so grow with it, are Ba1 ±0.17, Ba2 ±0.08 μB. DFT often gives a metal weak moments that the real one lacks, so these may not be real.", "This is the lowest state found from ten collinear starts. On the structure relaxed from parallel spins, rougher runs with fewer k-points give the states these energies in meV per magnetic atom, by the share of pairs that are opposed: none of Ba1–Ba2 at 4.48 Å and all of Ba2–Ba2 at 19.54 Å, −81; all of Ba1–Ba2 at 4.48 Å, −56; all of Ba1–Ba2 at 4.48 Å and all of Ba2–Ba2 at 19.54 Å, −23; parallel, 0. With each relaxed and with the full k-points, this state lies 6.0 meV per magnetic atom below parallel spins. The list leaves out further states, from +16.3 up. The atoms that count as magnetic here are 1/3 of the Ba.", "This order ends lower than in the list, after a relaxation that shifts atoms by up to 0.05 Å.", "The list's differences are far larger than the final runs', so its states probably have other fillings of the orbitals, and those differences aren't couplings of the spins."], "run_times": {"this_calculation": ["VASP, r²SCAN single point, 6 runs (8 atoms, light settings): from 4.6 min (64 k-points) to 1.8 h (128 k-points, spin-polarised) on 4 vCPUs (AMD EPYC), summing to 5.4 h.", "VASP, r²SCAN single point, 6 runs (16 atoms, spin-polarised, light settings): from 12 min to 99 min (both of those: 64 k-points) on 16 vCPUs, summing to 5.1 h.", "The learned potential PET-OMat, finite-difference Hessian to precondition DFT's relaxation, 8 runs: from 6 s (8 atoms) to 12 s (16 atoms) on 4 vCPUs, summing to 70 s.", "VASP, r²SCAN relaxation, 6 runs (spin-polarised): from 32 min (8 atoms, 49 k-points, 4 steps) to 2.9 h (8 atoms, 49 k-points, 9 steps) on 16 vCPUs (AMD EPYC), summing to 11 h.", "VASP, r²SCAN relaxation (16 atoms, 100 k-points, spin-polarised, 3 steps): 2.1 h on 32 vCPUs (Intel Xeon).", "VASP, r²SCAN relaxation, with its SCF unconverged, 4 runs (8 atoms, spin-polarised): from 86 min (169 k-points) to 4.7 h (200 k-points) on 16 vCPUs, summing to 11 h.", "VASP, check of an input that wasn't run, unfinished, 3 runs: 1 to 2 s each on 16 vCPUs (AMD EPYC), summing to 4 s.", "VASP, r²SCAN single point with band energies (16 atoms, 100 k-points, bands at 29 k-points, spin-polarised): 2.7 h on 16 vCPUs (AMD EPYC).", "Together these used 564 vCPU-hours."]}}], "notes_on_the_results": {"notes": ["By their coarse meshes of k-points, the list's energies can be several meV off.", "Another structure of this formula, one from Alexandria in space group P4mm, lies 24 meV per atom below the crystal.", "DFT often gives a metal weak moments that the real one lacks, so this one's may not be real.", "This is the lowest state found from nine collinear starts. The list's distances and energies, per magnetic atom, are from rougher runs with fewer k-points, on the structure relaxed from parallel spins. With the two compared states relaxed and with the full k-points, this state lies 36 meV per magnetic atom below parallel spins. The order that is lowest in the list has no final run to set against this one, so the pattern of the opposed spins is in doubt. The list leaves out the state without moments, which lies at +101. The atoms that count as magnetic here are 1/3 of the Ba."]}}